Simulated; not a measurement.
{"formula": "BaLa2ZnS5", "space_group": "I4/mcm", "property": "surface energy and band edges", "of": {"face": "(1 0 1)", "termination": "half a plane of S, with S at 0.09 Å and La at 1.13 Å beneath it as cut"}, "method": {"name": "r²SCAN on a slab, with HSE06 for the band edges that are marked so", "program": "dft", "known_error": "In our tests on ten faces, ionisation energies were on average 0.4 eV off in HSE06 and 0.8 in r²SCAN, and up to 1.1 and 1.7 too low (MgO), and seven faces' affinities 0.3 and 0.4 eV off on average, and up to 0.9 and 1.2; the surface energy is untested."}, "notes": ["The cut leaves half of one plane on each side, and a face that ends in a whole plane can have very different values.", "The cut breaks 9.5 La–S (3.00 to 3.13 Å), 7.9 Ba–S (3.42 Å), 3.2 Zn–S (2.29 Å) and 1.6 La–La (3.70 Å) bonds per nm², for the two new faces together.", "The La–La pairs were taken for bonds by their distances alone. Here those atoms are at most weakly bonded to each other, so those pairs are better read as contacts.", "The slab is bare and stoichiometric. A learned potential (PET-OMat) chose its cut and starting positions, from which r²SCAN relaxed it, with its middle held. A reconstruction may have been missed.", "The remaining notes are on the crystal's structure and ground state.", "The gap in r²SCAN is typically 20 to 30% too narrow, by our tests."], "structure": {"cell": {"a": 8.009, "c": 13.671}, "sites": [["Ba", "4a", 0, 0, 0.25], ["La", "8h", 0.1632, 0.6632, 0], ["Zn", "4b", 0, 0.5, 0.25], ["S", "4c", 0, 0, 0], ["S", "16l", 0.1495, 0.6495, 0.3633]], "relaxed_in": "r²SCAN", "starting_structure": "a measured one from the Crystallography Open Database", "slab": {"atoms": 108, "thickness_A": 20.7, "surface_cell": {"a": 8.88, "b": 14.39, "gamma": 96.6}}}, "values": {"surface_energy_J_per_m2": 0.7, "ionisation_energy_eV": 5.85, "electron_affinity_eV": 3.99, "ionisation_energy_hse06_eV": 6.2, "electron_affinity_hse06_eV": 3.87, "gap_at_face_eV": 1.86, "tensile_surface_stress_averaged_over_directions_N_per_m": 0.1, "outer_atoms_move_out_from_slab_middle_A": {"S": -0.03}}, "ground_state": {"method": "r²SCAN", "program": "dft", "energy_above_hull_meV_per_atom": 0, "magnetic_order": "none"}, "run_times": {"this_property": ["The learned potential PET-OMat, first guess at the structure, which DFT may not use (18 atoms): 9 s on 4 vCPUs (Intel Xeon).", "The learned potential PET-OMat, screening and relaxations of candidate slabs, 3 runs (at most 128 atoms): from 71 s (1 face) to 7.0 min (12 faces) on 16 vCPUs, summing to 10 min.", "r²SCAN relaxation in a fixed cell, 6 runs (cell with vacuum): from 49 s (54 atoms, 4 k-points, 6 steps) to 2.0 min (108 atoms, 4 k-points, 6 steps) on 16 vCPUs (AMD EPYC), summing to 8.0 min.", "r²SCAN single point, 10 runs: from 16 s (36 atoms, 24 k-points) to 62 s (90 atoms, 6 k-points, cell with vacuum) on 16 vCPUs (AMD EPYC), summing to 6.1 min.", "r²SCAN single point, 2 runs (18 atoms): 18 s (36 k-points) and 19 s (30 k-points) on 4 vCPUs (AMD EPYC).", "r²SCAN single point with band energies, 3 runs (cell with vacuum): from 1.9 min (108 atoms, 3 k-points, bands at 10 k-points) to 3.3 min (90 atoms, 6 k-points, bands at 14 k-points) on 16 vCPUs (AMD EPYC), summing to 8.3 min.", "r²SCAN single point with band energies, 2 runs (18 atoms, bands at 1 k-point): 11 s (3×3×3 k-mesh) and 11 s (16 k-points) on 4 vCPUs (AMD EPYC).", "HSE06 single point with band energies (18 atoms, 3×3×3 k-mesh, bands at 1 k-point): 29 s on 16 vCPUs (AMD EPYC).", "HSE06 single point, 3 runs (cell with vacuum): from 1.7 h (54 atoms, 4 k-points) to 1.7 h (72 atoms, 2 k-points) on 32 vCPUs (AMD EPYC), summing to 5.1 h.", "Together these used 172 vCPU-hours.", "These runs were for 3 cuts of its faces together."]}}